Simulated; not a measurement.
{"formula": "Mg2GeTe4", "space_group": "Pnma", "property": "relaxed structure and formation energy", "method": {"name": "r²SCAN+rVV10", "program": "dft"}, "notes": ["A learned potential took the relaxation's first steps, and DFT finished it. No distortion of lower symmetry was looked for, except any that an order of spins or orbitals brings, so the crystal may be unstable against one.", "The values with spin–orbit coupling rest on a further run, with no atom moved. All the others leave it out.", "The hull is built from a list of measured and predicted phases of these elements, in the same method. Most of those were relaxed by a learned potential and then loosely by DFT, which in a few left the potential's cell as it was.", "A label such as Mg1 counts that element's sites, in the structure's order.", "The formation energy is relative to hcp Mg, diamond Ge and trigonal Te.", "Our list of phases has no other structure of this formula, so none was compared.", "Without spin–orbit coupling, a narrow gap in r²SCAN+rVV10 of a compound of Sb, Te, Hg or Tl can be too wide as well as too narrow.", "With spin–orbit coupling a gap in r²SCAN+rVV10 is usually too narrow, so it needn't be nearer the real one than the gap without."], "caution": "Some of these results are doubtful; see the notes after them.", "values": {"formation_energy_eV_per_atom": -0.594, "energy_above_hull_meV_per_atom": 26, "cohesive_energy_eV_per_atom": 3.12, "band_gap_eV": 0.68, "gap_is_direct": false, "least_direct_gap_eV": 0.81, "density_g_per_cm3": 4.95, "volume_Å3_per_atom": 30.26, "magnetic_order": "none", "formation_energy_with_spin_orbit_eV_per_atom": -0.589, "band_gap_with_spin_orbit_eV": 0.51, "least_direct_gap_with_spin_orbit_eV": 0.63, "dimensions_of_bonding": 3, "is_polar": false, "nearest_neighbours_Å": {"Ge–Te": 2.57, "Mg–Te": 2.88}, "neighbours": {"Mg1": "6 Te (2 at 2.92, 2 at 2.93 and 2 at 2.98 Å) [MgTe₆ octahedron, angles 83 to 97°]", "Mg2": "6 Te at 2.88 to 2.99 Å [MgTe₆ octahedron, angles 82 to 97°]", "Ge": "4 Te (1 at 2.57, 1 at 2.60 and 2 at 2.61 Å) [GeTe₄ tetrahedron, angles 101 to 117°]", "Te1": "1 Ge at 2.60 Å and 3 Mg (1 at 2.88 and 2 at 2.93 Å)", "Te2": "1 Ge at 2.57 Å and 3 Mg (2 at 2.92 and 1 at 2.96 Å)", "Te3": "1 Ge at 2.61 Å and 3 Mg (1 at 2.97, 1 at 2.98 and 1 at 2.99 Å)"}, "shortest_distances_of_other_pairs_Å": {"Mg–Ge": 3.74}, "lowest_mixture_of_other_formulas": [{"formula": "MgTe2", "space_group": "Pa-3", "share_of_atoms": 0.429, "formation_energy_eV_per_atom": -0.716, "structure_is_from": "the Materials Project"}, {"formula": "GeTe", "space_group": "R-3m", "share_of_atoms": 0.286, "formation_energy_eV_per_atom": -0.069, "structure_is_from": "Alexandria"}, {"formula": "MgTe", "space_group": "P6_3mc", "share_of_atoms": 0.286, "formation_energy_eV_per_atom": -1.029, "structure_is_from": "the Materials Project"}], "energy_above_that_mixture_meV_per_atom": 26}, "structure": {"cell": {"a": 14.565, "b": 8.472, "c": 6.865}, "sites": [["Mg", "4a", 0, 0, 0], ["Mg", "4c", 0.232, 0.25, 0.498], ["Ge", "4c", 0.413, 0.25, 0.9084], ["Te", "4c", 0.0746, 0.25, 0.7521], ["Te", "4c", 0.4077, 0.25, 0.282], ["Te", "8d", 0.1695, 0.512, 0.2431]], "relaxed_in": "r²SCAN+rVV10", "before_relaxation": {"source": "a guess, made by putting other elements into another crystal's structure, and relaxing or resizing it with learned potentials", "space_group": "Pnma", "cell": {"a": 14.668, "b": 8.549, "c": 6.864}, "sites": [["Mg", "4a", 0, 0, 0], ["Mg", "4c", 0.2329, 0.25, 0.499], ["Ge", "4c", 0.4125, 0.25, 0.91], ["Te", "4c", 0.0735, 0.25, 0.7502], ["Te", "4c", 0.4084, 0.25, 0.2838], ["Te", "8d", 0.1687, 0.5133, 0.2443]]}}, "notes_on_the_results": {"notes": ["With a gap as narrow as this crystal's, r²SCAN+rVV10 can put the wrong valley lowest, as it does in Ge.", "Through its 6 Te, Mg1 shares edges with 4 Mg and 2 Ge, and corners with 4 Mg (Mg–Te–Mg 124 to 130°) and 2 Ge. Through its 6 Te, Mg2 shares edges with 2 Mg and 1 Ge, and corners with 8 Mg (Mg–Te–Mg 124 to 133°) and 4 Ge. Through its 4 Te, Ge shares edges with 3 Mg, and corners with 6 Mg.", "The relaxed crystal is itself among the listed phases, one built by analogy with a form of Mg₂GeSe₄.", "No moments survive from a start with parallel spins.", "The band gap is indirect, from Γ to a point near k = (0, 0, 0.3). At their nearest, the two edges' k-points lie 0.28 Å⁻¹ apart. The least direct gap lies at a point near k = (0, 0, 0.3). Here k is in the reciprocal axes of the conventional cell.", "Its band edges weren't searched for again with spin–orbit coupling, so its gap with that may be too wide."], "on_the_method": {"known_error": "On compounds with a large volume per atom in our tests, it missed measured formation enthalpies by 0.06 eV per atom and volumes by 1.7% on average. Its competing phases and elements may have used any of our builds. Put on one zero, their energies agreed within 0.13 meV per atom in nine of ten, but about one magnetic run in fifty ended in another state."}}, "run_times": {"relaxation_and_ground_state": ["The learned potential PET-MAD, first guess at the structure, which DFT may not use (28 atoms): 12 s on 4 vCPUs (Intel Xeon).", "r²SCAN+rVV10 single point, 2 runs (28 atoms): 11 s (12 k-points, spin-polarised) and 15 s (48 k-points) on 16 vCPUs (AMD EPYC).", "r²SCAN+rVV10 single point (28 atoms, 18 k-points): 27 s on 4 vCPUs (AMD EPYC).", "r²SCAN+rVV10 relaxation (28 atoms, 24 k-points, 6 steps): 43 s on 16 vCPUs (Intel Xeon).", "r²SCAN+rVV10 single point with band energies, 2 runs (28 atoms, 36 k-points): 25 s (bands at 12 k-points) and 56 s (bands at 55 k-points) on 16 vCPUs (AMD EPYC).", "r²SCAN+rVV10+SOC single point with band energies (28 atoms, 18 k-points, bands at 14 k-points): 55 s on 16 vCPUs (AMD EPYC).", "Together these used 57 vCPU-minutes."]}}